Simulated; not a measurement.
{"formula": "SrIrPdAl5", "space_group": "Imm2", "property": "optical response and colour of a metal", "method": {"name": "r²SCAN", "program": "dft", "known_error": "In our tests on 21 metals, its reflectance near 633 nm missed the measured one by 4 percentage points in the median, but by 19 to 28 in copper, TiN and AuAl₂, and in an earlier test by 38 in VN."}, "notes": ["The spectrum is that of independent particles, without local fields or spin–orbit coupling. The free electrons' damping isn't calculated, but taken as 0.1 eV. The transitions between bands are smeared by 0.1 eV, and their lifetimes, which would smooth peaks and dips, are left out.", "A reflectance is a flat surface's at normal incidence, and the colour is that of its mirror reflection in daylight. They and ε are means over polarisations. The film is free-standing and has that mean ε, and the sunlight is AM1.5G. The sphere is far smaller than the wavelength, and a value for a range is a mean over photon energy.", "The lowest plasmon is taken as the first energy at which ε₁ rises through zero with an ε₂ under 2, or under 5 if that zero is sharp. The strongest peak of energy loss can lie far higher. Over 8 eV ε₁ often grazes zero, so the plasmon can be many eV wide, and another zero could have counted. Its energy hasn't been tested against measurement."], "structure": {"cell": {"a": 4.111, "b": 7.317, "c": 10.065}, "sites": [["Sr", "2a", 0, 0, 0], ["Ir", "2b", 0, 0.5, 0.2331], ["Pd", "2b", 0, 0.5, 0.762], ["Al", "2b", 0, 0.5, 0.9979], ["Al", "4d", 0, 0.1854, 0.6613], ["Al", "4d", 0, 0.1923, 0.3422]], "relaxed_in": "r²SCAN", "starting_structure": "a calculated one from the Open Quantum Materials Database"}, "values": {"unscreened_plasma_energy_of_free_electrons_eV": 4.77, "least_unscreened_plasma_energy_over_polarisations_eV": 3.83, "polarisation_of_plasmon_and_onset": "along a", "lowest_plasmon_eV": 14.91, "interband_onset_eV": null, "reflectance_percent": {"450 nm": 49, "550 nm": 52, "633 nm": 63, "650 nm": 65}, "permittivity_at_633_nm": {"ε1": -8.3, "ε2": 12}, "interband_ε2": {"0.5 eV": 63, "0.75 eV": 40, "1 eV": 37, "1.25 eV": 34, "1.5 eV": 23, "2 eV": 11, "3 eV": 9.6, "5 eV": 6.9}, "plasmonic_quality_−ε1/ε2_at_633_nm": 0.69, "colour_CIELAB": {"L*": 78, "a*": 5, "b*": 5, "C*": 7}, "sunlight_absorbed_by_an_opaque_piece_percent": 37, "daylight_through_a_10_nm_film_percent": 35, "width_of_hyperbolic_range_eV": 0.0, "absorption_of_a_small_sphere_in_water_um2_per_um3": {"400 to 700 nm": 23, "700 to 1350 nm": 4.7}, "mean_interband_ε2_from_800_to_2500_nm": 37}, "ground_state": {"method": "r²SCAN", "program": "dft", "energy_above_hull_meV_per_atom": 27, "magnetic_order": "none"}, "notes_on_the_results": {"notes": ["The free electrons' plasma energy is 4.77 eV (5.6 along a, 3.8 along b and 4.7 along c). The plasmon is given for light polarised along a, where the crystal conducts best. With the transitions between bands, the lowest plasmon lies at 14.91 eV, where that polarisation's ε₁ rises through zero and ε₂, with the free electrons' part, is 0.61.", "For light polarised along a, the ε₂ of the transitions between bands is already over 1 at 0.3 eV, the lowest energy that is looked at, so no onset is given. A clear window, in which it stays under 1 just above the plasmon, is looked for only where the plasmon lies under 5 eV.", "At 633 nm, by axis, ε is −9.3 + 9.9i along a, −10 + 14i along b and −5.3 + 12i along c. Depending on the polarisation, it reflects 67% along a, 66% along b and 56% along c, a contrast of 10 points by the unrounded values.", "The absorption of a small sphere of it in water has no strong, clear peak between 0.5 and 5 eV, but rises to 74 μm² per μm³ by 5 eV. The sphere's plasmon needs ε₁ near −3.5 and a small ε₂.", "From 2.99 eV to 3.36 eV, ε₁ is negative for one polarisation and positive for another. But to count as hyperbolic it has to be larger in size than ε₂ in both, and no such range is 0.05 eV wide. Within that stretch it comes nearest at 3.08 eV, where ε is −2.6 + 8.7i along a, −2.8 + 10i along b and 0.62 + 10i along c."]}, "run_times": {"this_property": ["r²SCAN single point with independent-particle optics (8 atoms, 432 k-points, 216-point k-mesh for the optics, 92 bands, k·p interpolation between the k-points): 1.8 min on 4 vCPUs (Intel Xeon)."]}}